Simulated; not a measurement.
{"material": "amorphous SiO₂/largely crystalline HfO₂ with an oxide layer of 75% V and 25% Mg", "family": "dipole layers between amorphous silica and largely crystalline hafnia", "design": {"dopant": "Mg", "codopant": "V", "share": 75}, "added_cations_1e14_per_cm2": {"Mg": 1.81, "V": 5.44}, "method": "Learned potentials made this structure. NEP89 quenched the two films, and PET-MAD relaxed them, and then, with every mass set to 25 u, melted the middle of the stack at 5000 K, held it at 3200 K for 4.5 ps, cooled it to 1400 K in 9 ps and then to 100 K, and relaxed it. r²SCAN at 500 eV (PAW, Γ point, dipole correction) then relaxed it for up to 12 steps, towards 0.12 eV/Å. Atoms tagged 0 stayed where the potentials put them, and those tagged 2 moved as one body. The undoped stacks' and crystalline oxides' values were calculated beforehand in the DFT code, with the same PAW files. A threshold shift is the vacuum step of a blank, which is the same stack with a layer of HfO₂, less this stack's.", "check_against_measurements": "This method missed its check: for six elements, differences between mean shifts were 0.32 V off, where 0.25 was allowed and predicting no change gives 0.44. That supports a large change's direction, and not its size. The other quantities are unchecked. No measured shift was compared for V.", "limits": "There is no silicon channel, gate metal or fixed charge, and the layer was put at the interface by hand. The potentials have no explicit long-range electrostatics. PET-MAD's energies favour large dipoles more than r²SCAN's do, so it probably exaggerates differences between layers. The slab's free faces can set its gap. The melt's height is fixed by an assumed volume for each oxide, which the added thickness mostly repeats.", "note": "This is one small glass. Its step scatters from glass to glass by 0.6 to 1.2 V, depending on the layer, so only the mean of many is a prediction. A state's shares are as the DFT code divides it among the atoms, and another division would give other shares.", "zero_of_the_shifts": "The blank only adds HfO₂ to HfO₂, which should shift nothing, yet its vacuum step lies 0.26 ± 0.05 V from that of the stack with no layer, for an unknown cause. So the zero of these shifts is unsure by about that much, and those from the blank were mostly more negative than the measured ones. This layer's mean shift is negative from the blank and positive from the stack with no layer, so the calculation doesn't show which way it moves a threshold.", "threshold_shift_of_all_cells_V": {"mean": -0.154, "standard_error": 0.07, "cells": 122, "mean_from_the_stack_with_no_layer": 0.121}, "r2SCAN": {"vacuum_step_hafnia_less_silica_eV": -1.895, "slab_gap_eV": 1.602, "highest_filled_state_shares": {"Si": 0.02, "O": 0.93, "Hf": 0.04, "V": 0.01, "Mg": 0.0}, "lowest_empty_state_shares": {"Si": 0.0, "O": 0.27, "Hf": 0.04, "V": 0.69, "Mg": 0.0}, "threshold_shift_V": 0.5, "largest_force_left_eV_per_angstrom": 0.1, "dopants": {"Mg": {"effective_coordination_number": 4.32, "oxygen_bond_angstrom": 1.998, "share_of_its_oxygens_on_Si": 0.22, "share_of_its_oxygens_on_Hf": 0.44}, "V": {"effective_coordination_number": 3.85, "oxygen_bond_angstrom": 1.728, "share_of_its_oxygens_on_Si": 0.26, "share_of_its_oxygens_on_Hf": 0.52}}, "Si_O_Si_bridges": 43, "oxygens_on_one_Si": 10, "O_O_bonds": 0}, "structure_from_the_learned_potentials": {"cell_angstrom": [10.5, 10.5, 29.0], "elements": "Si O O Si O O O O O O O O O O Si O O O O Si O Si O Si O O O Si O O Si O Si Si O O O O O Si O O Si Si Si Si Si O O O O O O Si Si O O O Si Si Si Si O O O O O O Si Si O O O O Hf O O Hf Hf O O Hf O O O O O Hf Hf O O Hf Hf O O Hf O O O O O Hf O O O Hf Hf Hf O O Hf O O O Hf O O O O O O O O Hf O Hf Hf Hf Hf O O O O O O O O Hf Hf Hf Hf O O O O O V V O V O O O O O O V Mg O O O V Mg O O O V O O", "tags": "1001111100110100100000001010110110011001000101000001100100111100111110012212212222211111122211212111212122211212122211221122112121112212122211111111111111111111111111111", "positions_angstrom": [[5.907, 5.72, 9.711], [6.033, 1.217, 6.194], [3.886, 8.082, 8.51], [4.143, 6.547, 12.233], [1.046, 1.174, 11.798], [9.354, 7.397, 11.186], [10.057, 0.275, 9.889], [6.712, 4.412, 10.192], [4.447, 2.524, 7.92], [1.002, 2.716, 5.157], [3.182, 7.806, 11.895], [7.909, 2.556, 11.728], [8.086, 0.843, 7.879], [1.598, 7.829, 9.708], [3.244, 1.565, 8.45], [6.092, 9.52, 7.726], [0.814, 5.95, 12.059], [9.304, 9.105, 7.928], [6.905, 5.936, 5.922], [1.547, 9.244, 5.761], [5.449, 5.414, 8.173], [9.769, 4.477, 8.389], [0.288, 3.91, 7.289], [2.596, 6.413, 5.884], [7.551, 1.332, 14.192], [10.462, 9.365, 5.481], [7.833, 9.6, 9.956], [6.982, 0.121, 6.896], [4.502, 6.899, 16.288], [4.746, 5.984, 10.837], [2.14, 1.703, 5.772], [8.934, 4.891, 11.489], [6.753, 8.545, 10.483], [4.805, 9.402, 8.697], [7.857, 9.764, 5.828], [8.953, 3.377, 9.298], [5.135, 6.942, 13.507], [8.753, 5.523, 7.699], [1.642, 5.239, 5.286], [2.569, 1.025, 11.206], [5.622, 3.816, 6.021], [9.032, 7.354, 5.865], [8.516, 5.862, 6.135], [7.262, 2.599, 13.25], [4.952, 2.414, 6.37], [10.478, 10.497, 11.458], [9.152, 8.893, 6.293], [4.192, 6.049, 5.864], [2.104, 0.169, 5.22], [2.278, 7.878, 5.179], [9.487, 4.816, 5.274], [2.788, 1.994, 9.926], [0.76, 9.082, 11.83], [5.515, 5.344, 6.537], [2.284, 7.912, 8.261], [5.34, 9.286, 10.221], [2.138, 6.531, 7.439], [2.01, 1.713, 7.408], [8.847, 10.285, 8.924], [2.093, 8.598, 11.047], [10.134, 5.886, 11.042], [8.121, 3.768, 10.67], [3.814, 0.082, 8.288], [1.738, 9.137, 7.364], [0.015, 5.431, 9.514], [9.167, 10.168, 12.366], [6.787, 7.102, 9.736], [4.925, 0.901, 14.625], [4.406, 1.934, 13.546], [0.465, 4.179, 5.699], [3.65, 2.209, 5.422], [5.654, 2.811, 12.989], [7.284, 10.056, 23.777], [2.036, 3.045, 23.794], [7.69, 8.231, 19.659], [2.036, 10.049, 23.782], [4.48, 6.542, 23.843], [1.848, 8.463, 19.561], [5.909, 3.045, 22.303], [9.724, 3.049, 23.84], [7.284, 3.052, 23.77], [0.664, 10.05, 22.31], [9.725, 6.552, 23.834], [1.706, 7.822, 14.689], [7.981, 0.781, 17.665], [5.41, 1.267, 18.691], [3.286, 2.804, 19.65], [4.805, 9.78, 18.561], [7.412, 4.86, 19.754], [2.036, 6.552, 23.793], [4.48, 3.04, 23.838], [0.666, 3.051, 22.319], [2.078, 4.629, 19.745], [8.986, 3.699, 16.911], [10.049, 4.8, 22.025], [4.95, 6.631, 18.26], [2.072, 8.297, 21.831], [0.864, 10.177, 20.276], [6.141, 9.969, 20.196], [6.251, 2.662, 16.604], [7.32, 8.299, 21.826], [9.709, 10.175, 18.055], [10.047, 8.301, 22.019], [1.224, 6.49, 20.092], [2.075, 4.802, 21.838], [8.578, 8.3, 23.407], [3.328, 1.292, 23.416], [7.238, 1.19, 19.585], [3.834, 7.965, 19.242], [7.322, 4.807, 21.821], [1.87, 1.362, 19.705], [4.479, 10.042, 23.841], [8.596, 10.084, 19.82], [9.725, 10.05, 23.833], [8.575, 1.3, 23.404], [7.319, 1.3, 21.819], [0.53, 4.616, 18.284], [8.664, 6.388, 19.397], [10.048, 1.303, 22.02], [4.792, 1.293, 22.019], [2.865, 10.323, 18.836], [6.155, 6.45, 20.183], [4.798, 4.796, 22.028], [3.328, 8.292, 23.416], [0.258, 1.576, 18.222], [4.871, 3.173, 18.286], [8.576, 4.8, 23.408], [6.498, 0.66, 15.806], [5.91, 10.046, 22.308], [0.809, 3.077, 20.25], [0.951, 3.108, 15.806], [5.178, 9.991, 16.732], [2.072, 1.305, 21.831], [4.796, 8.294, 22.025], [6.214, 3.135, 20.119], [7.286, 6.551, 23.787], [10.461, 8.442, 18.837], [0.666, 6.55, 22.316], [5.915, 6.546, 22.313], [3.331, 4.793, 23.421], [7.212, 4.309, 15.934], [7.768, 3.894, 14.129], [3.713, 1.222, 12.274], [3.753, 5.075, 18.749], [7.445, 6.444, 15.998], [2.714, 10.025, 10.603], [2.498, 3.492, 15.617], [9.978, 3.212, 18.169], [8.469, 8.54, 17.51], [0.984, 8.11, 16.159], [3.311, 5.515, 13.156], [9.057, 7.789, 13.965], [5.311, 4.716, 15.155], [1.953, 7.683, 17.504], [7.058, 8.373, 12.089], [7.393, 9.196, 15.341], [8.779, 8.419, 12.459], [1.536, 6.071, 13.767], [10.112, 7.016, 16.288], [8.714, 3.144, 19.387], [3.389, 2.913, 16.975], [8.298, 7.9, 15.883], [10.328, 6.556, 18.32], [0.292, 9.692, 16.354], [2.592, 5.258, 15.43], [6.225, 8.189, 18.34], [4.323, 5.991, 14.836], [6.28, 4.864, 18.015], [3.166, 2.811, 14.16]]}, "structure_after_r2SCAN": {"cell_angstrom": [10.5, 10.5, 29.0], "elements": "Si O O Si O O O O O O O O O O Si O O O O Si O Si O Si O O O Si O O Si O Si Si O O O O O Si O O Si Si Si Si Si O O O O O O Si Si O O O Si Si Si Si O O O O O O Si Si O O O O Hf O O Hf Hf O O Hf O O O O O Hf Hf O O Hf Hf O O Hf O O O O O Hf O O O Hf Hf Hf O O Hf O O O Hf O O O O O O O O Hf O Hf Hf Hf Hf O O O O O O O O Hf Hf Hf Hf O O O O O V V O V O O O O O O V Mg O O O V Mg O O O V O O", "tags": "1001111100110100100000001010110110011001000101000001100100111100111110012212212222211111122211212111212122211212122211221122112121112212122211111111111111111111111111111", "positions_angstrom": [[5.892, 5.723, 9.7], [6.033, 1.217, 6.194], [3.886, 8.082, 8.51], [4.077, 6.508, 12.166], [1.05, 1.141, 11.813], [9.321, 7.349, 11.064], [10.054, 0.297, 9.872], [6.705, 4.427, 10.194], [4.447, 2.524, 7.92], [1.002, 2.716, 5.157], [3.14, 7.787, 11.859], [7.888, 2.469, 11.598], [8.086, 0.843, 7.879], [1.557, 7.772, 9.683], [3.244, 1.565, 8.45], [6.092, 9.52, 7.726], [0.763, 5.958, 12.056], [9.304, 9.105, 7.928], [6.905, 5.936, 5.922], [1.547, 9.244, 5.761], [5.449, 5.414, 8.173], [9.769, 4.477, 8.389], [0.288, 3.91, 7.289], [2.596, 6.413, 5.884], [7.523, 1.206, 14.026], [10.462, 9.365, 5.481], [7.844, 9.59, 9.956], [6.982, 0.121, 6.896], [4.486, 6.79, 16.171], [4.691, 5.961, 10.78], [2.14, 1.703, 5.772], [8.936, 4.825, 11.468], [6.747, 8.553, 10.478], [4.805, 9.402, 8.697], [7.857, 9.764, 5.828], [8.932, 3.364, 9.248], [5.097, 6.851, 13.43], [8.753, 5.523, 7.699], [1.642, 5.239, 5.286], [2.549, 0.958, 11.171], [5.622, 3.816, 6.021], [9.032, 7.354, 5.865], [8.516, 5.862, 6.135], [7.228, 2.485, 13.105], [4.952, 2.414, 6.37], [10.46, 10.503, 11.434], [9.152, 8.893, 6.293], [4.192, 6.049, 5.864], [2.104, 0.169, 5.22], [2.278, 7.878, 5.179], [9.487, 4.816, 5.274], [2.777, 1.969, 9.93], [0.672, 9.037, 11.789], [5.515, 5.344, 6.537], [2.284, 7.912, 8.261], [5.339, 9.307, 10.228], [2.138, 6.531, 7.439], [2.01, 1.713, 7.408], [8.845, 10.287, 8.914], [2.02, 8.546, 11.02], [10.108, 5.848, 11.017], [8.105, 3.74, 10.616], [3.814, 0.082, 8.288], [1.738, 9.137, 7.364], [0.033, 5.388, 9.513], [9.149, 10.173, 12.335], [6.753, 7.113, 9.734], [4.899, 0.881, 14.586], [4.387, 1.839, 13.44], [0.465, 4.179, 5.699], [3.65, 2.209, 5.422], [5.623, 2.71, 12.854], [7.362, 9.897, 23.571], [2.114, 2.886, 23.588], [7.75, 8.098, 19.455], [2.114, 9.89, 23.576], [4.557, 6.383, 23.637], [1.907, 8.318, 19.366], [5.986, 2.886, 22.097], [9.801, 2.89, 23.634], [7.361, 2.893, 23.564], [0.741, 9.891, 22.104], [9.803, 6.393, 23.628], [1.839, 7.676, 14.574], [8.008, 0.622, 17.456], [5.458, 1.109, 18.501], [3.345, 2.644, 19.475], [4.852, 9.628, 18.352], [7.484, 4.713, 19.552], [2.114, 6.393, 23.587], [4.557, 2.881, 23.632], [0.743, 2.892, 22.113], [2.13, 4.467, 19.549], [9.024, 3.558, 16.69], [10.126, 4.641, 21.819], [5.004, 6.483, 18.114], [2.15, 8.138, 21.625], [0.936, 10.035, 20.08], [6.211, 9.808, 19.991], [6.299, 2.547, 16.456], [7.398, 8.14, 21.62], [9.759, 10.027, 17.831], [10.125, 8.142, 21.813], [1.272, 6.329, 19.895], [2.153, 4.643, 21.632], [8.656, 8.141, 23.202], [3.406, 1.133, 23.21], [7.289, 1.036, 19.379], [3.889, 7.821, 19.082], [7.4, 4.648, 21.616], [1.934, 1.206, 19.486], [4.557, 9.883, 23.635], [8.661, 9.953, 19.608], [9.803, 9.891, 23.628], [8.653, 1.141, 23.199], [7.397, 1.142, 21.613], [0.578, 4.475, 18.079], [8.72, 6.247, 19.197], [10.125, 1.144, 21.815], [4.87, 1.134, 21.813], [2.903, 10.163, 18.603], [6.21, 6.285, 19.993], [4.875, 4.637, 21.822], [3.406, 8.133, 23.21], [0.3, 1.423, 18.01], [4.927, 3.025, 18.103], [8.653, 4.641, 23.202], [6.524, 0.534, 15.66], [5.988, 9.887, 22.102], [0.869, 2.915, 20.04], [0.944, 2.939, 15.697], [5.226, 9.794, 16.53], [2.15, 1.146, 21.625], [4.874, 8.135, 21.819], [6.284, 2.987, 19.913], [7.363, 6.392, 23.581], [10.517, 8.313, 18.645], [0.744, 6.392, 22.11], [5.992, 6.387, 22.107], [3.409, 4.634, 23.215], [7.217, 4.205, 15.769], [7.75, 3.773, 13.971], [3.737, 1.033, 12.206], [3.812, 4.91, 18.571], [7.494, 6.327, 15.78], [2.607, 9.971, 10.532], [2.491, 3.331, 15.488], [10.038, 3.07, 17.923], [8.526, 8.388, 17.323], [1.053, 7.963, 16.004], [3.264, 5.446, 13.069], [9.165, 7.715, 13.835], [5.295, 4.6, 15.028], [2.003, 7.499, 17.351], [7.11, 8.366, 12.073], [7.447, 9.079, 15.164], [8.845, 8.398, 12.36], [1.493, 5.908, 13.748], [10.186, 6.859, 16.097], [8.787, 3.013, 19.161], [3.417, 2.734, 16.81], [8.351, 7.78, 15.688], [10.392, 6.423, 18.136], [0.347, 9.55, 16.152], [2.583, 5.094, 15.349], [6.281, 8.033, 18.151], [4.295, 5.88, 14.734], [6.339, 4.739, 17.828], [3.12, 2.73, 13.98]]}, "run_times": ["melt and quench of 2 cells with the learned potential PET-MAD, 64 runs (169 atoms): 4,422 to 5,879 s each on 4 vCPUs (AMD EPYC).", "r²SCAN relaxation, 128 runs (169 atoms): 109 to 1,428 s each on 16 vCPUs (AMD EPYC, Intel Xeon).", "HSE06 single point, 4 runs (169 atoms): 686 to 1,022 s each on 16 vCPUs (AMD EPYC)."]}